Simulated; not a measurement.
{"formula": "Rb2Y2HfSe6", "space_group": "C2/m", "property": "electric field gradients and quadrupole couplings", "method": {"name": "r²SCAN+rVV10", "program": "dft", "known_error": "In our tests on 74 crystals, 83 quadrupole couplings of various elements lay typically 10% from the measured ones, and within 25% four times in five, though small ones can be far off."}, "notes": ["The gradients are for atoms at rest. Vzz is the tensor's principal value of largest size. A coupling is the size of eQVzz/h, for the isotope's tabulated quadrupole moment Q (Stone, IAEA, INDC(NDS)-0833, 2021). A site's number counts its element's sites in the structure's order.", "Spin–orbit coupling is left out, which can move the gradients at and beside Hf. In our tests it moved some heavy elements' by next to nothing, and Bi's in Bi₂Se₃ by over half.", "The remaining notes are on the crystal's structure and ground state.", "The gap in r²SCAN+rVV10 is typically 20 to 30% too narrow, by our tests.", "With spin–orbit coupling a gap in r²SCAN+rVV10 is usually too narrow, so it needn't be nearer the real one than the gap without."], "caution": "Some of these results are doubtful; see the notes after them.", "structure": {"cell": {"a": 7.023, "b": 12.097, "c": 8.408, "beta": 106.8}, "sites": [["Rb", "4g", 0, 0.1716, 0], ["Y", "4h", 0, 0.3331, 0.5], ["Hf", "2c", 0, 0, 0.5], ["Se", "4i", 0.2492, 0, 0.3086], ["Se", "8j", 0.2256, 0.1571, 0.6928]], "relaxed_in": "r²SCAN+rVV10", "starting_structure": "a calculated one from the Alexandria database"}, "values": {"sites": {"Rb": {"Vzz_1e21_V_per_m2": -5.01, "asymmetry": 0.18, "Vzz_axis": "at 44° to its shortest bond (to Se)", "isotope": "87Rb", "quadrupole_coupling_size_MHz": 16.2, "highest_NQR_line_MHz": 8.14}, "Y": {"Vzz_1e21_V_per_m2": 0.99, "asymmetry": 0.25}, "Hf": {"Vzz_1e21_V_per_m2": 1.68, "asymmetry": 0.89, "isotope": "177Hf", "quadrupole_coupling_size_MHz": 137, "highest_NQR_line_MHz": 26.8}, "Se1": {"Vzz_1e21_V_per_m2": 3.24, "asymmetry": 0.0}, "Se2": {"Vzz_1e21_V_per_m2": 3.35, "asymmetry": 0.05}}}, "ground_state": {"method": "r²SCAN+rVV10", "program": "dft", "energy_above_hull_meV_per_atom": 3, "magnetic_order": "none"}, "notes_on_the_results": {"notes": ["Where the asymmetry is near 1, Vzz's sign and axis say little."]}, "run_times": {"this_property": ["r²SCAN+rVV10 single point with electric field gradients (11 atoms, 108 k-points): 8 s on 16 vCPUs (AMD EPYC)."]}}